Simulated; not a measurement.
{"formula": "Ta0.5Ni0.5B", "space_group": "Cmcm", "property": "random alloy", "of": {"alloy": "Ta1-xNixB", "x": 0.5}, "method": {"name": "r²SCAN on a special quasirandom cell of 60 atoms, at 0 K and without the entropy of mixing", "program": "The DFT code, and icet 4.0 for the arrangement", "known_error": "We have no test on such alloys, and in our tests on eight alloys of two metals, the mixing energy missed the measured or fitted one by 17 meV per atom on average, and by 48 in Cu–Au."}, "notes": ["Neither end member was found to have moments, and the cell was calculated without spin.", "The formation energy is relative to bcc Ta, ferromagnetic fcc Ni and α-rhombohedral B."], "structure": {"cell": {"a": 3.175, "b": 8.156, "c": 3.061}, "sites": [[{"Ta": 0.5, "Ni": 0.5}, "4c", 0, 0.1434, 0.25], ["B", "4c", 0, 0.4445, 0.25]], "relaxed_in": "r²SCAN", "starting_structure": "one between the relaxed TaB and NiB, both begun in the structure of TaB, which is a measured one from the Crystallography Open Database"}, "values": {"mixing_energy_meV_per_atom": 178.9, "interaction_parameter_eV_per_shared_site": 1.432, "formation_energy_eV_per_atom": -0.386, "density_g_per_cm3": 10.94, "volume_Å3_per_atom": 9.91, "volume_above_vegards_law_percent": 4.6}, "ground_state": {"method": "r²SCAN", "program": "dft", "energy_above_hull_meV_per_atom": 288}, "notes_on_the_results": {"notes": ["Among measured and predicted phases the hull is of TaNiB2 (Pnma), and lies 109 meV per atom below the end members in this structure, from which the mixing energy is taken.", "The mixing energy takes the end members on the cell's own k-points, and would be 178.9 meV per atom with them on their usual meshes. In our tests on small cells of metals, the k-points left errors of up to 4 meV per atom in the mixing energy.", "The structure is the supercell's average, in TaB's symmetry, and the atoms lie up to 0.78 Å from its sites. A learned potential took the relaxation's first steps, and DFT finished it.", "The crystal lies 288 meV per atom above another structure of this formula, a measured one (COD 1510787) in space group Pnma. That structure has a formation energy of −0.674 eV per atom and 9.5 Å³ per atom, and is listed with 16 atoms in its primitive cell. On its own mesh of k-points, that structure's gap is zero in r²SCAN."]}, "run_times": {"this_property": ["r²SCAN single point, 4 runs (4 atoms): from 4 s (200 k-points, spin-polarised) to 10 s (672 k-points, light settings) on 4 vCPUs, summing to 26 s.", "r²SCAN relaxation, 2 runs (4 atoms): 5 s (864 k-points, 4 steps) and 60 s (4,480 k-points, 6 steps) on 4 vCPUs.", "r²SCAN single point with band energies (4 atoms, 972 k-points, bands at 704 k-points): 10 s on 4 vCPUs (Intel Xeon 6975P-C).", "r²SCAN single point with density of states (4 atoms, 4,000 k-points): 9 s on 4 vCPUs (AMD EPYC).", "r²SCAN+SOC single point with density of states (4 atoms, 4,000 k-points): 45 s on 4 vCPUs (Intel Xeon 6975P-C).", "The learned potential PET-OMat, first guess at the structure, which DFT may not use (4 atoms): 8 s on 4 vCPUs (AMD EPYC).", "r²SCAN single point, 6 runs (4 atoms): from 6 s (420 k-points, spin-polarised) to 44 s (2,700 k-points) on 4 vCPUs (Intel Xeon), summing to 85 s.", "r²SCAN single point, 2 runs: 18 s (4 atoms, 2,700 k-points) and 5.0 min (60 atoms, 180 k-points) on 16 vCPUs (Intel Xeon).", "r²SCAN relaxation, 3 runs (4 atoms): from 8 s (480 k-points, 4 steps) to 16 s (1,200 k-points, 6 steps) on 4 vCPUs (Intel Xeon), summing to 34 s.", "r²SCAN relaxation, 2 runs: 22 s (4 atoms, 6,600 k-points, 9 steps) and 4.3 min (60 atoms, 80 k-points, 6 steps) on 16 vCPUs (Intel Xeon).", "r²SCAN single point with band energies (4 atoms, 1,440 k-points, bands at 1,002 k-points): 17 s on 4 vCPUs (Intel Xeon).", "The learned potential PET-MAD, relaxations of the shaken end members, with the choice of their supercell (60 atoms): 21 s on 4 vCPUs (Intel Xeon).", "icet and the learned potential PET-MAD, search for a special quasirandom structure, and its relaxation to start DFT from (60 atoms): 37 s on 4 vCPUs (Intel Xeon).", "r²SCAN relaxation, unconverged (60 atoms, 80 k-points, 7 steps): 6.0 min on 16 vCPUs (Intel Xeon).", "Together these used 4.7 vCPU-hours.", "Of these, the runs added for a random alloy's supercell (methods run: r²SCAN, a learned potential) used 4.6 vCPU-hours.", "A calculation may also rest on runs that weren't added for it.", "Its runs, timed or not, include those on its pure end members."]}}